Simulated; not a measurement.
{"formula": "LiTi2O4", "space_group": "Fd-3m", "property": "relaxed structure and ground state", "method": {"name": "BEEF-vdW", "program": "VASP 6.6.1", "in_general": "The crystal is relaxed with density functional theory in VASP, a plane-wave PAW code, using BEEF-vdW, a nonlocal van der Waals functional that was trained on molecules, solids and surfaces, with spin. DFT starts from a learned potential's guess (PET-MAD or PET-OMat) where that lies near the starting structure, and from the starting structure too where the guess goes far. A few collinear magnetic orders are tried wherever a moment survives, and the relaxation keeps the starting symmetry unless such an order lowers it. All this is at 0 K, for perfectly ordered crystals, without zero-point energy, spin–orbit coupling or a Hubbard U. VASP gives the energies, forces and stresses, and our own optimiser moves the atoms and the cell, with the stress corrected for the finite cutoff."}, "structure": {"origin_choice": 2, "cell": {"a": 8.463}, "sites": [["Li", "8a", 0.125, 0.125, 0.125], ["Ti", "16d", 0.5, 0.5, 0.5], ["O", "32e", 0.2624, 0.2624, 0.2624]], "relaxed_in": "BEEF-vdW", "starting_structure": "a measured one from the Crystallography Open Database", "before_relaxation": {"space_group": "Fd-3m", "origin_choice": 2, "cell": {"a": 8.391}, "sites": [["Li", "8a", 0.125, 0.125, 0.125], ["Ti", "16d", 0.5, 0.5, 0.5], ["O", "32e", 0.265, 0.265, 0.265]]}}, "values": {"volume_Å3_per_atom": 10.82, "density_g_per_cm3": 3.65, "formation_energy_eV_per_atom": -2.869, "band_gap_eV": 0.0, "magnetic_order": "none"}, "measured": ["Measured at an unlisted temperature: a = 8.391 Å (Deschanvres et al., Materials Research Bulletin, 1971; COD 1001100). The relaxed volume is 2.6% larger. In the measured cell, the relaxed fractional coordinates put every atom within 0.04 Å of its measured place."], "notes_on_the_results": {"notes": ["Relaxed LiTi₂O₄: space group Fd-3m, 14 atoms in the primitive cell, 10.82 Å³ per atom, 3.65 g/cm³", "Neighbours: Li has 4 O at 2.01 Å [LiO₄ tetrahedron]. Ti has 6 O at 2.02 Å [TiO₆ octahedron, angles 84 to 96°]. O has 1 Li at 2.01 Å and 3 Ti at 2.02 Å. The shortest Ti–Ti distance is 2.99 Å, Li–Ti 3.51 Å and Li–Li 3.66 Å.", "Formation energy: −2.869 eV per atom, from bcc Li (space group Im-3m), hcp Ti (space group P6_3/mmc) and O₂ molecules.", "Magnetism: no moments. No lower state came from starting with parallel or opposed spins.", "Band gap (BEEF-vdW): none, so it is a metal. The density of states at the Fermi level, averaged over about 0.1 eV, is 0.47 per eV per atom."]}, "run_times": {"this_calculation": ["VASP, BEEF-vdW single point, 6 runs (14 atoms): from 34 s (3×3×3 k-mesh, spin-polarised, light settings) to 93 s (5×5×5 k-mesh, spin-polarised, light settings) on 16 vCPUs, summing to 6.2 min.", "VASP, BEEF-vdW single point, 2 runs (28 atoms, 54 k-points, spin-polarised, light settings): 3.4 to 3.6 min each on 32 vCPUs.", "The learned potential PET-OMat, finite-difference Hessian to precondition DFT's relaxation (14 atoms): 10 s on 4 vCPUs (AMD EPYC).", "VASP, BEEF-vdW relaxation (14 atoms, 5×5×5 k-mesh, 4 steps): 2.3 min on 16 vCPUs (AMD EPYC).", "VASP, BEEF-vdW single point with band energies (14 atoms, 7×7×7 k-mesh, bands at 47 k-points): 2.9 min on 16 vCPUs (AMD EPYC).", "Together these used 6.8 vCPU-hours."]}}